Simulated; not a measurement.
{"property": "the formation energy and dipole of a step, from a vicinal face", "crystal": "hcp Ru", "terrace": "(0001)", "step": "the open step along [1-100]", "vicinal_face": "(1 1 -2 14)", "PBEsol_sizes_ang": {"terraces' width": 9.4, "step's period": 4.65, "step's height": 2.12}, "series": ["The open step along [1-100] on Ru(0001), by the terraces' width", "The open step along [1-100] between (0001) terraces, on the (1 1 -2 14) faces of hcp crystals, by the crystal"], "method": "Plane-wave PAW DFT in VASP 6.6.1, in r²SCAN+rVV10, PBEsol, RPBE and LDA, with the dataset Ru (made for PBE), a cutoff of 400 eV and 0.3 eV of first-order Methfessel–Paxton smearing, from which the energies are extrapolated to none. In rVV10, b is 11.95. PBEsol relaxed the atoms, keeping their symmetry, until no force passed 0.009 eV/Å, with rough real-space projectors and 10 k-points in the whole zone. Each method's energy is a single point on that structure, stretched to the method's own bulk lattice, on 42 k-points in PBEsol and as dense a mesh in the others. Each slab's energy includes a small correction for the truncation of its Ewald sum. The runs have no spin. There is no spin–orbit, zero-point or thermal term. No reconstruction was tried, though some real faces and edges have one.", "definitions": "A vicinal face is a regular staircase of terraces and steps, each one layer high. The step's energy is the face's energy less that of its terraces, for each period or length of step, so it includes the steps' interaction at this spacing. The terraces' part is read from a straight line through the energies of relaxed flat slabs of 4 to 12 layers, whose single points have 1681 k-points, at as many Ru atoms for the area projected on the terrace. That fit, and the mean that gives the terrace's work function, weight the thicker slabs more. The crystal's two sorts of layer take turns, so the values are means over the two steps of a cell. The dipole is the fall in the work function from the flat terrace's, times the face's area for each period of step and the vacuum's permittivity, and is positive with its positive end outward. Each slab was cut from the bulk crystal with a centre of inversion, so that its two faces are alike, and no atom is held. Lengths are in Å, and atoms are listed from the outermost in. Neighbours are those within 3.15 Å as cut. An atom's move and the mean change in its distances to them are from the slab as cut. Its d centre is the mean energy of its filled d states, relative to the Fermi level.", "known_errors": "This method missed our check against 13 measured step energies, some of which are free energies at high temperature. r²SCAN+rVV10's median error was 17% (PBEsol 11%, LDA 14%, RPBE 41%), within our mark of 20%, but only 61% of clearly different pairs came in the right order, where we asked for 80%. Its eight values on Cu, Ag, Pt and Pb were all within 20%, and two on TiN(100) within 31%. On Nb(110) it was five times the measured value, whose surface probably held oxygen. Its dipoles were 28% under the measured one on Cu(111), and 76% under on Pt(111). In PBEsol tests, steps' energies on Cu(111), Cu(100), Ru(0001), Mo(110) and Ir(111) stayed within ±1.5% in slabs 16 to 24 Å thick. Al's were up to 17% higher at 18 Å than at 24 Å with a denser k-mesh and wider smearing, and their dipoles were up to 3.5 times as large, or of the other sign. From 24 to 36 Å, four of Al's then stayed within ±3%, though their dipoles still moved by 10 to 28%. One on Ir(110) varied by ±9% from 18 to 30 Å, one on Pb(100) by ±10% from 18 to 24 Å, and one on Pb(111) by ±13% from 18 to 36 Å. On wide terraces of Cu and Ag, a k-mesh 1.7 times as dense each way moved them by 1 to 3%. Relaxing in each method moved those on Cu, Ru, Mo and TiN(100) by at most 0.5%. None of 13 steps found a lower structure when shaken in a cell twice as long.", "step_energy_meV_per_period": {"r²SCAN+rVV10": 1214, "PBEsol": 1220, "RPBE": 1010, "LDA": 1270}, "step_energy_meV_per_ang": {"r²SCAN+rVV10": 259.5, "PBEsol": 262.3, "RPBE": 213.8, "LDA": 274.0}, "agreement": "The methods agree on its sign, and their range is 22% of their mean.", "changes_in_PBEsol's_energy_per_period_in_numerical_checks": {"a slab about 13 Å thick in place of 18": "-98 meV (8%)", "a k-mesh about 1.25 times as coarse each way": "-1 meV (0%)", "the two flat slabs of the nearest thicknesses in place of the line through all": "-21 meV (2%)"}, "trial_with_spin": "In r²SCAN+rVV10, on the relaxation's k-mesh and begun with 1 μB on each transition-metal atom, the thinner slab kept up to 0.11 μB on an atom, and changed in energy by +0 meV for each period of step, with its terrace and all that lies beneath.", "vicinal_face's_surface_energy_J_per_m2": {"r²SCAN+rVV10": 3.531, "PBEsol": 3.389, "RPBE": 2.683, "LDA": 3.569}, "vicinal_face's_work_function_eV": {"r²SCAN+rVV10": 4.77, "PBEsol": 4.8, "RPBE": 4.51, "LDA": 5.05}, "step_dipole_debye_per_period": {"r²SCAN+rVV10": 0.404, "PBEsol": 0.394, "RPBE": 0.368, "LDA": 0.384}, "change_in_PBEsol's_dipole_on_the_thinner_slab": "+0.010 debye (3%)", "in_PBEsol": {"missing_neighbours_per_period_beyond_the_terraces'": 4.0, "estimate_from_the_terrace's_energy_and_square_roots_of_neighbour_counts_meV_per_period": 1800, "fall_in_the_step's_energy_by_relaxation_meV_per_period": 209, "slab": {"face": "(1 1 -2 14)", "atoms": {"Ru": 120}, "thickness_in_the_terrace's_layers": 8.6, "cell_ang": [[4.654, 0.0, 0.0], [0.0, 19.278, 0.0], [0.0, 0.0, 29.4]], "upper_face's_atoms_that_lack_neighbours": ["Ru at 0.77 4.82 23.24; 6 neighbours; moved by -0.01 -0.10 -0.16; bonds -3.2%; d centre -2.46 eV", "Ru at 1.56 14.46 23.24; 6 neighbours; moved by +0.01 -0.10 -0.16; bonds -3.2%; d centre -2.46 eV", "Ru at 3.13 3.62 22.99; 8 neighbours; moved by +0.02 +0.01 -0.12; bonds -2.0%; d centre -2.71 eV", "Ru at 3.85 13.26 22.99; 8 neighbours; moved by -0.02 +0.01 -0.12; bonds -2.0%; d centre -2.71 eV", "Ru at 0.77 2.32 22.72; 9 neighbours; moved by -0.01 +0.01 -0.09; bonds -1.6%; d centre -2.84 eV", "Ru at 1.56 11.95 22.72; 9 neighbours; moved by +0.01 +0.01 -0.09; bonds -1.6%; d centre -2.84 eV", "Ru at 3.11 1.03 22.45; 9 neighbours; moved by +0.01 +0.04 -0.07; bonds -1.0%; d centre -2.78 eV", "Ru at 3.87 10.67 22.45; 9 neighbours; moved by -0.01 +0.04 -0.07; bonds -1.0%; d centre -2.78 eV", "Ru at 0.77 18.96 22.16; 9 neighbours; moved by -0.01 +0.00 -0.07; bonds -1.0%; d centre -2.77 eV", "Ru at 1.56 9.32 22.16; 9 neighbours; moved by +0.01 +0.00 -0.07; bonds -1.0%; d centre -2.77 eV", "Ru at 3.12 17.67 21.88; 9 neighbours; moved by +0.02 +0.02 -0.05; bonds -1.1%; d centre -2.77 eV", "Ru at 3.86 8.03 21.88; 9 neighbours; moved by -0.02 +0.02 -0.05; bonds -1.1%; d centre -2.77 eV", "Ru at 0.77 16.37 21.64; 10 neighbours; moved by +0.00 +0.03 +0.01; bonds -0.3%; d centre -2.87 eV", "Ru at 1.55 6.73 21.64; 10 neighbours; moved by +0.00 +0.03 +0.01; bonds -0.3%; d centre -2.87 eV", "Ru at 3.12 15.07 21.37; 11 neighbours; moved by +0.02 +0.05 +0.03; bonds -0.4%; d centre -3.18 eV", "Ru at 3.86 5.44 21.37; 11 neighbours; moved by -0.02 +0.05 +0.03; bonds -0.4%; d centre -3.18 eV"]}}, "terrace's_surface_energy_J_per_m2": {"r²SCAN+rVV10": 3.179, "PBEsol": 3.027, "RPBE": 2.391, "LDA": 3.19}, "terrace's_work_function_eV": {"r²SCAN+rVV10": 5.11, "PBEsol": 5.14, "RPBE": 4.81, "LDA": 5.37}, "bulk_lattices_ang": {"r²SCAN+rVV10": {"a": 2.701, "c": 4.253}, "PBEsol": {"a": 2.687, "c": 4.235}, "RPBE": {"a": 2.728, "c": 4.299}, "LDA": {"a": 2.675, "c": 4.219}}, "run_times": ["r²SCAN+rVV10 fit of a bulk lattice, in VASP (2 atoms): 517 s on 16 vCPUs (AMD EPYC).", "PBEsol fit of a bulk lattice, in VASP (2 atoms): 189 s on 16 vCPUs (AMD EPYC).", "RPBE fit of a bulk lattice, in VASP (2 atoms): 158 s on 16 vCPUs (AMD EPYC).", "LDA fit of a bulk lattice, in VASP (2 atoms): 156 s on 16 vCPUs (AMD EPYC).", "PBEsol relaxation of a slab, in VASP, 2 runs (86 to 120 atoms): 1,808 to 4,052 s each on 32 vCPUs (AMD EPYC).", "r²SCAN+rVV10 single point of a slab, in VASP, 3 runs (86 to 120 atoms): 810 to 20,872 s each on 32 vCPUs (AMD EPYC).", "PBEsol relaxation of a slab, in VASP, 9 runs (4 to 12 atoms): 42 to 439 s each on 16 vCPUs (AMD EPYC, Intel Xeon).", "r²SCAN+rVV10 single point of a slab, in VASP, 9 runs (4 to 12 atoms): 128 to 954 s each on 16 vCPUs (AMD EPYC).", "PBEsol single point of a slab, in VASP, 3 runs (86 to 120 atoms): 3,586 to 7,755 s each on 32 vCPUs (AMD EPYC, Intel Xeon).", "PBEsol single point of a slab, in VASP, 9 runs (4 to 12 atoms): 56 to 566 s each on 16 vCPUs (AMD EPYC).", "RPBE single point of a slab, in VASP (120 atoms): 8,658 s on 32 vCPUs (AMD EPYC).", "RPBE single point of a slab, in VASP, 9 runs (4 to 12 atoms): 51 to 303 s each on 16 vCPUs (AMD EPYC).", "LDA single point of a slab, in VASP (120 atoms): 9,984 s on 32 vCPUs (AMD EPYC).", "LDA single point of a slab, in VASP, 9 runs (4 to 12 atoms): 35 to 396 s each on 16 vCPUs (AMD EPYC)."]}